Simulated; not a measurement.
{"material": "amorphous SiO₂/largely crystalline HfO₂ with an oxide layer of 75% P and 25% Y", "family": "dipole layers between amorphous silica and largely crystalline hafnia", "design": {"dopant": "P", "codopant": "Y", "share": 25}, "added_cations_1e14_per_cm2": {"P": 5.44, "Y": 1.81}, "method": "Learned potentials made this structure. NEP89 quenched the two films, and PET-MAD relaxed them, and then, with every mass set to 25 u, melted the middle of the stack at 5000 K, held it at 3200 K for 4.5 ps, cooled it to 1400 K in 9 ps and then to 100 K, and relaxed it. r²SCAN at 500 eV (PAW, Γ point, dipole correction) then relaxed it for up to 12 steps, towards 0.12 eV/Å. Atoms tagged 0 stayed where the potentials put them, and those tagged 2 moved as one body. The undoped stacks' and crystalline oxides' values were calculated beforehand in the DFT code, with the same PAW files. A threshold shift is the vacuum step of a blank, which is the same stack with a layer of HfO₂, less this stack's. Each film's order is measured by the strongest Bragg peak of its outermost 12 cations, which is 1 in a perfect crystal. With only that many atoms, even a glass has a sizeable peak by chance. They are mostly atoms that are held during the melt, so either film can be less ordered nearer the layer. A cell counts only if a chain of bonds to oxygen joins the silica to the hafnia. By our own rule, a bond is within 1.25 times the sum of two covalent radii, or 3.1 Å for Ag, Cd, Hg, Tl, Pb, Bi and Po. This test wasn't applied to the blank's cells, or to those of the check against measurements. In trials with P alone, no chain of bonds joined the silica to the hafnia in 3 of 16 cells. The shift of such a cell is that of two separate faces with the oxide between them, and not of a bonded gate stack.", "check_against_measurements": "This method missed its check: for six elements, differences between mean shifts were 0.32 V off, where 0.25 was allowed and predicting no change gives 0.44. That supports a large change's direction, and not its size. The other quantities are unchecked. No measured shift was compared for P. Measured with Y alone, in other stacks: −0.14 V for 0.1 nm of its oxide, and −0.22 V for 0.7 nm (Zheng et al., IEEE Transactions on Electron Devices, 2022).", "limits": "There is no silicon channel, gate metal or fixed charge, and the layer was put at the interface by hand. The potentials have no explicit long-range electrostatics. PET-MAD's energies favour large dipoles more than r²SCAN's do, so it probably exaggerates differences between layers. The slab's free faces can set its gap. The melt's height is fixed by an assumed volume for each oxide, which the added thickness mostly repeats.", "zero_of_the_shifts": "The blank only adds HfO₂ to HfO₂, which should shift nothing, yet its vacuum step lies 0.26 ± 0.05 V from that of the stack with no layer, for an unknown cause. So the zero of these shifts is unsure by about that much, and those from the blank were mostly more negative than the measured ones.", "threshold_shift_of_all_cells_V": {"mean": -0.42, "standard_error": 0.111, "cells": 114, "mean_from_the_stack_with_no_layer": -0.139}, "r2SCAN": {"vacuum_step_hafnia_less_silica_eV": 0.233, "slab_gap_eV": 3.714, "highest_filled_state_shares": {"O": 0.95, "Si": 0.0, "Hf": 0.05, "P": 0.0, "Y": 0.0}, "lowest_empty_state_shares": {"O": 0.44, "Si": 0.0, "Hf": 0.56, "P": 0.0, "Y": 0.0}, "threshold_shift_V": -1.856, "largest_force_left_eV_per_angstrom": 0.096, "dopants": {"P": {"effective_coordination_number": 3.9, "oxygen_bond_angstrom": 1.538, "share_of_its_oxygens_on_Si": 0.09, "share_of_its_oxygens_on_Hf": 0.65}, "Y": {"effective_coordination_number": 4.49, "oxygen_bond_angstrom": 2.195, "share_of_its_oxygens_on_Si": 0.0, "share_of_its_oxygens_on_Hf": 0.4}}, "strongest_Bragg_peak_of_the_outermost": {"Hf": 1.0, "Si": 0.53}, "fewest_bonds_to_cut_to_part_the_films": 3, "Si_O_Si_bridges": 47, "oxygens_on_one_Si": 2, "O_O_bonds": 0}, "structure_from_the_learned_potentials": {"cell_angstrom": [10.5, 10.5, 30.0], "elements": "O Si O Si O O O Si Si Si Si O O O O O O O Si O O O O O O O O Si Si O O O Si Si Si Si O O O O O Si O Si Si O O Si O O O Si Si Si O O Si O O O O O O O O O O Si Si O O Si O O O O Hf O Hf O Hf O O O O O O O Hf O O O O Hf O Hf Hf Hf Hf Hf O O O O O O O O Hf Hf O O O O O O O O Hf Hf O O Hf O Hf O O Hf O Hf O Hf O O Hf O Hf O Hf Hf O Hf O O O O P O P O P O O O O O Y P O O O Y P O O O O O O P", "tags": "11100011011101111000110011011101001011001111000111100000000100000100000112211211111112122112122122112222121111211122211212222222211211212212112211111111111111111111111111", "positions_angstrom": [[8.261, 4.454, 11.658], [3.339, 1.673, 12.195], [6.763, 2.931, 9.891], [8.991, 2.382, 6.331], [5.299, 9.043, 7.23], [9.316, 6.219, 5.245], [2.344, 0.428, 12.657], [8.672, 0.433, 11.517], [4.609, 7.704, 7.813], [2.008, 4.326, 11.581], [6.26, 1.89, 13.025], [1.606, 10.465, 10.222], [9.418, 9.768, 7.592], [10.21, 0.845, 11.949], [6.923, 5.518, 9.507], [3.139, 7.678, 13.485], [4.294, 5.273, 9.375], [3.86, 3.095, 8.118], [1.38, 1.75, 6.69], [6.755, 5.609, 5.237], [2.614, 3.092, 12.462], [5.02, 7.624, 9.435], [10.026, 8.776, 5.244], [5.055, 3.831, 5.978], [6.084, 3.284, 12.313], [8.518, 0.999, 10.014], [8.08, 2.36, 7.685], [5.454, 6.148, 9.992], [9.61, 5.275, 11.34], [9.576, 6.802, 11.916], [10.437, 7.407, 7.442], [7.422, 0.959, 12.402], [5.292, 5.45, 5.911], [2.692, 6.386, 6.262], [2.661, 0.883, 9.395], [8.342, 5.941, 8.87], [5.727, 5.481, 11.442], [9.608, 5.445, 9.714], [0.071, 2.704, 6.603], [8.96, 0.892, 5.626], [2.151, 4.185, 9.949], [1.066, 10.444, 11.752], [0.412, 4.478, 11.833], [9.884, 8.303, 11.435], [9.948, 10.167, 6.094], [8.339, 5.241, 7.43], [8.464, 3.611, 5.412], [7.432, 1.681, 9.014], [8.615, 9.303, 11.64], [0.663, 8.943, 12.218], [4.73, 1.274, 12.978], [4.161, 2.634, 6.596], [5.199, 0.071, 7.745], [8.218, 5.172, 5.811], [0.951, 0.298, 6.091], [2.693, 2.35, 5.924], [10.4, 7.28, 5.812], [2.547, 5.174, 7.355], [3.906, 0.121, 8.723], [10.316, 8.454, 9.871], [8.208, 7.57, 8.711], [5.4, 6.366, 7.278], [3.919, 6.022, 5.228], [6.625, 0.3, 8.452], [1.715, 1.569, 8.253], [3.45, 1.691, 10.578], [4.995, 1.237, 6.619], [9.597, 8.398, 8.442], [3.162, 4.442, 8.683], [3.12, 7.67, 7.156], [1.366, 6.71, 5.41], [6.749, 4.14, 11.11], [7.843, 2.182, 16.728], [1.821, 9.778, 24.768], [1.822, 6.28, 24.773], [2.097, 2.104, 17.47], [3.119, 5.047, 20.969], [1.819, 2.777, 24.769], [1.204, 2.838, 19.139], [0.171, 9.728, 21.13], [9.096, 0.628, 17.49], [9.817, 7.792, 19.321], [0.282, 2.491, 20.99], [6.863, 7.731, 19.817], [0.054, 1.049, 18.865], [4.226, 4.53, 22.759], [2.349, 0.905, 15.314], [9.476, 4.536, 22.758], [2.972, 8.028, 24.344], [5.577, 9.774, 21.167], [5.519, 6.454, 17.829], [9.479, 8.028, 22.759], [0.344, 6.616, 21.133], [2.968, 1.028, 24.341], [6.747, 1.03, 22.955], [1.356, 8.312, 20.268], [0.386, 9.778, 23.239], [5.637, 6.28, 23.243], [4.499, 8.243, 20.455], [6.094, 8.312, 17.095], [9.472, 1.034, 22.756], [1.501, 4.53, 22.954], [9.512, 9.782, 24.707], [9.51, 2.782, 24.709], [8.421, 5.739, 20.371], [9.514, 6.28, 24.715], [1.456, 8.444, 15.837], [5.727, 2.924, 21.093], [8.635, 7.91, 20.841], [6.593, 5.766, 19.449], [6.751, 4.531, 22.953], [5.177, 1.475, 19.125], [8.094, 1.306, 19.252], [8.172, 5.432, 17.877], [4.222, 1.029, 22.759], [7.073, 6.279, 24.772], [4.263, 9.781, 24.717], [2.931, 9.365, 20.645], [0.924, 5.048, 16.134], [8.218, 1.03, 24.341], [2.89, 6.84, 20.234], [4.263, 6.277, 24.712], [8.222, 8.029, 24.343], [1.506, 8.029, 22.953], [2.968, 4.527, 24.343], [7.07, 2.782, 24.77], [6.753, 8.028, 22.955], [5.633, 2.781, 23.243], [7.072, 9.778, 24.769], [6.524, 10.425, 19.491], [7.364, 9.868, 17.631], [5.634, 9.778, 23.244], [5.168, 6.061, 20.95], [1.564, 8.696, 18.301], [0.383, 2.78, 23.24], [4.889, 8.875, 15.758], [8.22, 4.53, 24.342], [1.497, 1.029, 22.952], [9.546, 0.881, 20.644], [0.385, 6.281, 23.243], [5.052, 9.11, 18.669], [10.15, 5.728, 19.291], [4.228, 8.035, 22.762], [4.26, 2.779, 24.711], [9.925, 9.248, 17.071], [6.968, 4.432, 15.849], [0.65, 8.328, 17.119], [7.424, 6.906, 15.995], [6.736, 2.805, 15.937], [5.532, 3.998, 18.864], [8.065, 5.575, 16.335], [0.28, 6.785, 17.304], [6.838, 2.18, 14.519], [0.063, 4.061, 18.034], [1.572, 5.885, 14.391], [0.012, 1.314, 16.197], [3.078, 9.414, 14.802], [1.456, 1.851, 16.079], [9.331, 5.217, 15.616], [8.113, 9.839, 20.752], [1.398, 4.686, 20.021], [4.517, 4.892, 16.559], [5.021, 2.834, 19.765], [1.327, 3.217, 15.373], [2.776, 5.629, 12.198], [4.04, 5.517, 14.468], [3.474, 3.212, 19.964], [5.304, 2.768, 16.365], [2.565, 5.126, 17.141], [2.92, 6.197, 13.691]]}, "structure_after_r2SCAN": {"cell_angstrom": [10.5, 10.5, 30.0], "elements": "O Si O Si O O O Si Si Si Si O O O O O O O Si O O O O O O O O Si Si O O O Si Si Si Si O O O O O Si O Si Si O O Si O O O Si Si Si O O Si O O O O O O O O O O Si Si O O Si O O O O Hf O Hf O Hf O O O O O O O Hf O O O O Hf O Hf Hf Hf Hf Hf O O O O O O O O Hf Hf O O O O O O O O Hf Hf O O Hf O Hf O O Hf O Hf O Hf O O Hf O Hf O Hf Hf O Hf O O O O P O P O P O O O O O Y P O O O Y P O O O O O O P", "tags": "11100011011101111000110011011101001011001111000111100000000100000100000112211211111112122112122122112222121111211122211212222222211211212212112211111111111111111111111111", "positions_angstrom": [[8.198, 4.421, 11.66], [3.276, 1.662, 12.208], [6.741, 2.951, 9.828], [8.991, 2.382, 6.331], [5.299, 9.043, 7.23], [9.316, 6.219, 5.245], [2.259, 0.436, 12.65], [8.6, 0.4, 11.527], [4.609, 7.704, 7.813], [1.941, 4.314, 11.58], [6.173, 1.866, 13.002], [1.556, 10.469, 10.215], [9.418, 9.768, 7.592], [10.132, 0.814, 11.962], [6.915, 5.539, 9.493], [2.892, 7.678, 13.558], [4.306, 5.274, 9.339], [3.86, 3.095, 8.118], [1.38, 1.75, 6.69], [6.755, 5.609, 5.237], [2.56, 3.085, 12.452], [5.003, 7.626, 9.435], [10.026, 8.776, 5.244], [5.055, 3.831, 5.978], [5.965, 3.204, 12.19], [8.479, 1.003, 10.032], [8.08, 2.36, 7.685], [5.449, 6.147, 9.982], [9.557, 5.226, 11.341], [9.542, 6.765, 11.893], [10.437, 7.407, 7.442], [7.33, 0.901, 12.403], [5.292, 5.45, 5.911], [2.692, 6.386, 6.262], [2.644, 0.865, 9.403], [8.342, 5.941, 8.87], [5.699, 5.47, 11.424], [9.581, 5.403, 9.714], [0.071, 2.704, 6.603], [8.96, 0.892, 5.626], [2.151, 4.194, 9.947], [0.996, 10.438, 11.743], [0.334, 4.38, 11.794], [9.846, 8.273, 11.428], [9.948, 10.167, 6.094], [8.339, 5.241, 7.43], [8.464, 3.611, 5.412], [7.422, 1.684, 9.01], [8.561, 9.264, 11.588], [0.609, 8.934, 12.211], [4.647, 1.251, 13.002], [4.161, 2.634, 6.596], [5.199, 0.071, 7.745], [8.218, 5.172, 5.811], [0.951, 0.298, 6.091], [2.693, 2.35, 5.924], [10.4, 7.28, 5.812], [2.547, 5.174, 7.355], [3.906, 0.121, 8.723], [10.318, 8.421, 9.867], [8.208, 7.57, 8.711], [5.4, 6.366, 7.278], [3.919, 6.022, 5.228], [6.625, 0.3, 8.452], [1.715, 1.569, 8.253], [3.42, 1.668, 10.59], [4.995, 1.237, 6.619], [9.597, 8.398, 8.442], [3.162, 4.442, 8.683], [3.12, 7.67, 7.156], [1.366, 6.71, 5.41], [6.699, 4.116, 11.086], [7.543, 2.273, 16.729], [1.336, 9.973, 24.74], [1.337, 6.475, 24.745], [1.659, 2.162, 17.45], [2.683, 5.19, 20.939], [1.335, 2.972, 24.741], [0.793, 2.959, 19.124], [-0.269, 9.915, 21.108], [8.72, 0.663, 17.475], [9.374, 7.933, 19.245], [-0.195, 2.673, 20.935], [6.437, 7.818, 19.772], [-0.371, 1.14, 18.853], [3.741, 4.725, 22.731], [1.952, 0.936, 15.303], [8.991, 4.731, 22.73], [2.487, 8.224, 24.316], [5.131, 9.909, 21.127], [5.133, 6.508, 17.764], [8.995, 8.223, 22.732], [-0.208, 6.807, 21.095], [2.484, 1.223, 24.313], [6.262, 1.226, 22.928], [0.88, 8.493, 20.239], [-0.099, 9.973, 23.211], [5.152, 6.475, 23.215], [4.007, 8.419, 20.43], [5.729, 8.38, 17.087], [8.988, 1.23, 22.728], [1.016, 4.725, 22.926], [9.028, 9.977, 24.679], [9.026, 2.978, 24.681], [7.983, 5.834, 20.312], [9.029, 6.475, 24.687], [1.124, 8.453, 15.812], [5.262, 3.141, 21.05], [8.213, 7.998, 20.803], [6.155, 5.865, 19.424], [6.266, 4.726, 22.925], [4.748, 1.574, 19.137], [7.65, 1.408, 19.213], [7.805, 5.542, 17.837], [3.738, 1.224, 22.731], [6.588, 6.474, 24.744], [3.778, 9.976, 24.689], [2.468, 9.568, 20.526], [0.571, 5.075, 16.13], [7.733, 1.225, 24.313], [2.37, 7.02, 20.369], [3.778, 6.472, 24.684], [7.738, 8.224, 24.315], [1.021, 8.224, 22.925], [2.484, 4.722, 24.315], [6.585, 2.977, 24.742], [6.268, 8.223, 22.927], [5.148, 2.976, 23.215], [6.587, 9.974, 24.742], [6.111, 10.51, 19.456], [6.998, 9.918, 17.617], [5.149, 9.974, 23.216], [4.679, 6.182, 20.853], [1.166, 8.8, 18.262], [-0.102, 2.975, 23.212], [4.601, 8.997, 15.712], [7.736, 4.725, 24.314], [1.012, 1.224, 22.924], [9.08, 1.042, 20.621], [-0.1, 6.476, 23.215], [4.644, 9.186, 18.625], [9.713, 5.852, 19.231], [3.743, 8.23, 22.734], [3.775, 2.974, 24.683], [9.55, 9.28, 16.967], [6.655, 4.499, 15.821], [0.282, 8.382, 17.076], [7.056, 6.996, 15.945], [6.481, 2.88, 15.877], [5.097, 4.068, 18.764], [7.717, 5.683, 16.298], [-0.059, 6.839, 17.298], [6.745, 2.284, 14.456], [-0.323, 4.159, 17.972], [1.294, 5.874, 14.362], [-0.386, 1.324, 16.153], [2.758, 9.456, 14.829], [1.047, 1.883, 16.057], [8.988, 5.343, 15.574], [7.691, 9.938, 20.706], [0.964, 4.846, 19.973], [4.184, 4.855, 16.597], [4.575, 2.951, 19.723], [0.91, 3.242, 15.334], [2.604, 5.652, 12.215], [3.769, 5.49, 14.5], [3.029, 3.338, 19.9], [5.026, 2.76, 16.197], [2.212, 5.134, 17.127], [2.666, 6.199, 13.733]]}, "notes_on_the_results": {"note": "This is one small cell. Its step scatters from cell to cell by 0.6 to 1.2 V, depending on the layer, so only the mean of many is a prediction. A state's shares are as the DFT code divides it among the atoms, and another division would give other shares. In 26 of the 114 cells in the mean, cutting 3 bonds or fewer would part the two films. The other 88 have a mean shift of −0.44 ± 0.13 V."}, "run_times": ["melt and quench of 2 cells with the learned potential PET-MAD, 64 runs (170 atoms): 2,610 to 5,539 s each on 4 vCPUs (AMD EPYC, Intel Xeon).", "r²SCAN relaxation, 128 runs (170 atoms): 126 to 662 s each on 16 vCPUs (AMD EPYC, Intel Xeon).", "HSE06 single point, 3 runs (170 atoms): 481 to 887 s each on 16 vCPUs (AMD EPYC, Intel Xeon)."]}